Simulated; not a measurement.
{"material": "amorphous Y₂O₃ on Si", "family": "amorphous insulators on silicon, germanium and other cubic channels", "design": {"channel": "Si", "host": "Y", "guest": null, "share": 0.3, "nitrogen": 0}, "what": "band alignment of amorphous Y₂O₃ and Si(001), as the mean of 10 stacks", "method": "A stack is periodic, with two abrupt interfaces on Si(001), and has no native oxide, interlayer, hydrogen or fixed charge. The insulator has just enough extra anions to take the electrons of the faces' cut bonds. The insulator was melted and quenched between the faces by the learned potential PET-MAD, with every mass set to 25 u, under restraints that keep the channel whole, its back bonds free of anions, the anions apart and the film unpolarised. Then r²SCAN relaxed it for up to about eight steps at one k-point, with the channel's inner planes held, and lined up the two sides by the potentials at their atoms. The insulator's edges are medians over 6 cells of the glass alone, which PET-MAD quenched and r²SCAN relaxed. They are from PBE0 with 1/ε∞ of exact exchange, in one snapshot of PET-MAD's zero-point and 300 K vibrations. The channel's edges are HSE06's at r²SCAN's lattice, with the valence edge raised as spin–orbit coupling raises r²SCAN's. The code is our DFT code, but for the channel's lattice and spin–orbit shift and the glass's ε∞, which are VASP's. The optical permittivity is from r²SCAN in VASP.", "check_against_measurements": {"summary": "This method failed its check, against internal photoemission from one group on 12 channels and photoemission from seven groups on silicon. Between channels, a change in the insulator's conduction edge over the channel's valence edge was 0.68 eV off (root mean square), where 0.5 was allowed and predicting no change gives 0.70. A change of insulator was 0.69 eV off for electrons, against 0.64, and 0.87 for holes, against 0.92. Without silica, both were about twice as far off as predicting no change. Against internal photoemission, the conduction edges of insulators other than silica lay 0.5 eV too low on silicon, on average, and 0.5 eV too high on germanium. Barriers for holes were 0.7 eV too high on average, and Al₂O₃'s and HfO₂'s on silicon 0.9 to 2.3 eV too high. Nine of the alloy channels weren't compared, SiGe among them. The channel's gap, which the barrier for electrons subtracts, is unchecked, as are the density, the permittivity and the bonds.", "properties": {}}, "caveats": ["The potential feels no long-range field, and it sets where the ions near the interface end up, and so the interface's dipole. Melting eight pairs again in r²SCAN moved their mean barriers by up to 0.7 eV, and the standard errors leave that out.", "A stack has a gap if r²SCAN gives it over 0.3 eV at its one k-point. The others are averaged in, and the mean is unsound if they are the majority.", "By our own rule, a cell is partly crystallised if its cations' strongest Bragg peak is over half a perfect crystal's. Glassy ones have 0.15 to 0.4 of it, and some lie between.", "The hybrid's gaps of these glasses can miss those of real films by about 2 eV either way. Silica's is 9.9 eV against a measured 8.9 (Afanas'ev and Stesmans, 2000)."], "against_photoemission": "In this design's mean, the insulator's conduction edge over the channel's valence edge is 0.16 eV below the median of 2 series of measurements (whose values span 0.4 eV), and the barrier for holes is 0.18 eV below the median of 2 series of measurements (whose values span 0.8 eV).", "percent_of_stacks_with_a_gap": 100.0, "channel_gap_ev": 1.117, "values": {"electron_barrier_ev": 1.638, "hole_barrier_ev": 2.708, "insulator_gap_ev": 5.463, "density_g_cm3": 4.997, "optical_permittivity": 3.81}, "standard_errors_of_sampling": {"electron_barrier_ev": 0.088, "hole_barrier_ev": 0.07, "insulator_gap_ev": 0.091, "density_g_cm3": 0.03, "optical_permittivity": 0.018}, "standard_deviation_between_stacks_ev": 0.196, "with_the_glass_edges_from": {"r2scan": {"electron_barrier_ev": 0.975, "hole_barrier_ev": 1.668}, "hse06": {"electron_barrier_ev": 1.245, "hole_barrier_ev": 2.392}, "dielectric_dependent_pbe0_at_rest": {"electron_barrier_ev": 1.623, "hole_barrier_ev": 2.868}}, "partly_crystallised_but_counted_with_the_rest": {"stacks": "2 of 10", "cells_of_the_glass": "3 of 6"}, "definitions": "The barrier for holes is the channel's valence edge less the insulator's, and that for electrons is the insulator's conduction edge less the channel's. By our own rule, the glass's valence edge passes over one filled level for every 20 anions, which in oxides usually puts it 0.2 to 0.7 eV under the highest, and with nitrogen can put it further. Its conduction edge passes over up to as many empty levels that are spread over fewer than ten atoms.", "run_times": ["r²SCAN and HSE06 on the channel's crystal in our DFT code (8 atoms): 26 s on 16 vCPUs (Intel Xeon).", "melt, quench and vibrations of the glass with PET-MAD, 6 runs (100 atoms): 794 to 1,457 s each on 4 vCPUs (AMD EPYC, Intel Xeon).", "r²SCAN relaxation of the glass in our DFT code, 6 runs (100 atoms): 71 to 793 s each on 16 vCPUs (AMD EPYC, Intel Xeon).", "levels of the glass in our DFT code, once with HSE06 and twice with dielectric-dependent PBE0, 6 runs (100 atoms): 268 to 374 s each on 16 vCPUs (AMD EPYC, Intel Xeon).", "melt and quench of the insulator on the channel with PET-MAD, 10 runs (214 atoms): 526 to 1,783 s each on 16 vCPUs (AMD EPYC, Intel Xeon).", "r²SCAN relaxation of the stack in our DFT code, 10 runs (214 atoms): 92 to 303 s each on 16 vCPUs (AMD EPYC, Intel Xeon)."]}